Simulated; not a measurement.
{"formula": "Ca2SnI6", "space_group": "P-31m", "property": "relaxed structure and formation energy", "method": {"name": "r²SCAN+rVV10", "program": "our DFT code", "known_error": "On layered crystals in our tests, it missed measured formation enthalpies by 0.08 eV per atom and volumes by 1.9% on average. Its competing phases and elements may have used any of our builds. Put on one zero, their energies agreed within 0.13 meV per atom in nine of ten, but about one magnetic run in fifty ended in another state."}, "notes": ["A learned potential took the relaxation's first steps, and DFT finished it. No distortion of lower symmetry was looked for, except any that an order of spins or orbitals brings, so the crystal may be unstable against one.", "The values with spin–orbit coupling rest on a further run, with no atom moved. All the others leave it out. In our tests on six compounds, our DFT code and VASP differed by 0.01 eV per atom on average in the coupling's effect on the formation energy.", "The hull is built from a list of measured and predicted phases of these elements, in the same method. Most of those were relaxed by a learned potential and then loosely by DFT, which in a few left the potential's cell as it was.", "The formation energy is relative to fcc Ca, grey Sn and solid I₂.", "Our list of phases has no other structure of this formula, so none was compared.", "The gap of a halide in r²SCAN+rVV10 is typically 25 to 35% too narrow, by our tests.", "With spin–orbit coupling a gap in r²SCAN+rVV10 is usually too narrow, so it needn't be nearer the real one than the gap without."], "values": {"formation_energy_eV_per_atom": -1.408, "energy_above_hull_meV_per_atom": 0, "cohesive_energy_eV_per_atom": 3.25, "band_gap_eV": 3.07, "gap_is_direct": true, "least_direct_gap_eV": 3.07, "density_g_per_cm3": 4.38, "volume_Å3_per_atom": 40.45, "magnetic_order": "none", "formation_energy_with_spin_orbit_eV_per_atom": -1.388, "band_gap_with_spin_orbit_eV": 2.87, "least_direct_gap_with_spin_orbit_eV": 2.87, "dimensions_of_bonding": 2, "is_polar": false, "nearest_neighbours_Å": {"Ca–I": 3.13, "Sn–I": 3.18}, "neighbours": {"Ca": "6 I at 3.13 Å [CaI₆ octahedron]", "Sn": "6 I at 3.18 Å [SnI₆ octahedron]", "I": "2 Ca at 3.13 Å and 1 Sn at 3.18 Å"}, "lowest_mixture_of_other_formulas": [{"formula": "CaSnI4", "space_group": "C2/m", "share_of_atoms": 0.667, "formation_energy_eV_per_atom": -1.186, "structure_is_from": "OQMD"}, {"formula": "CaI2", "space_group": "P-3m1", "share_of_atoms": 0.333, "formation_energy_eV_per_atom": -1.849, "structure_is_from": "the Materials Project"}], "energy_above_that_mixture_meV_per_atom": -1}, "structure": {"cell": {"a": 7.774, "c": 6.957}, "sites": [["Ca", "2c", "1/3", "2/3", 0], ["Sn", "1a", 0, 0, 0], ["I", "6k", 0.3384, 0, 0.2565]], "relaxed_in": "r²SCAN+rVV10", "before_relaxation": {"source": "a calculated one from the Alexandria database", "space_group": "P-31m", "cell": {"a": 7.911, "c": 7.573}, "sites": [["Ca", "2c", "1/3", "2/3", 0], ["Sn", "1a", 0, 0, 0], ["I", "6k", 0.3391, 0, 0.2347]]}}, "notes_on_the_results": {"notes": ["Through its 6 I, Ca shares edges with 3 Ca and 3 Sn. Through its 6 I, Sn shares edges with 6 Ca.", "The strongest bonds, judged by their lengths, form layers, and the shortest contact between those is I–I at 4.22 Å.", "No moments survive from a start with parallel spins.", "The band gap is direct, at A."]}, "run_times": {"relaxation_and_ground_state": ["The learned potential PET-MAD, first guess at the structure, which DFT may not use (9 atoms): 14 s on 4 vCPUs (AMD EPYC).", "Our DFT code, r²SCAN+rVV10 single point, 2 runs (9 atoms): 9 s (3×3×3 k-mesh) and 24 s (36 k-points, spin-polarised) on 4 vCPUs (Intel Xeon).", "Our DFT code, r²SCAN+rVV10 relaxation (9 atoms, 36 k-points, 6 steps): 29 s on 4 vCPUs (Intel Xeon).", "Our DFT code, r²SCAN+rVV10 relaxation (9 atoms, 150 k-points, 2 steps): 10 s on 16 vCPUs (Intel Xeon).", "Our DFT code, r²SCAN+rVV10 single point with band energies, 3 runs (9 atoms, 36 k-points): from 21 s (bands at 19 k-points) to 29 s (bands at 38 k-points) on 4 vCPUs (Intel Xeon), summing to 74 s.", "Our DFT code, r²SCAN+rVV10+SOC single point with band energies, 2 runs (9 atoms, 3×3×3 k-mesh): 6 s (with a search for the band edges over many further k-points) and 14 s (bands at 8 k-points) on 16 vCPUs.", "Together these used 18 vCPU-minutes."]}}